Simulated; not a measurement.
{"formula": "Sr6YAl(BO3)6", "space_group": "R-3", "property": "point defect", "of": {"defect": "Li on Sr's site"}, "method": {"name": "r²SCAN supercell at one k-point, searched from several starting structures in PBEsol, corrected for its size, and set against HSE06's band edges", "program": "VASP 6.6.1, with our DFT code for the band edges and the permittivity, and pydefect 0.10.1 for the correction", "known_error": "Twenty-four acceptors' levels were 0.26 eV from measured ones on average, and mostly too deep, and localised holes were up to 0.8 eV too deep; formation energies were 0.5 eV off for Schottky and Frenkel pairs, nearly all in halides, and a like calculation of neutral oxygen vacancies was 0.8 eV off."}, "notes": ["Charges from +1 to −1 were calculated, in a supercell of 128 atoms whose images lie 12.2 Å apart. There, at one mean-value k-point, away from Γ, VASP relaxed eight defect structures with PBEsol, and then, with r²SCAN, the best at each charge that the defect held. A relaxation stops, often at its first step in the second functional, once it is predicted to gain under 4 meV more in the first or 8 meV in the second, and that gain is counted. One that runs out of steps may have up to 50 meV left. The size correction (after Kumagai and Oba) uses a static permittivity of 10.1 to 10.4 by axis.", "The remaining notes are on the crystal's structure and ground state.", "The gap in r²SCAN is typically 20 to 30% too narrow, by our tests."], "caution": "Some of these results are doubtful; see the notes after them.", "values": {"host_band_gap_eV": 6.82, "stable_charges": [0, -1], "further_charges_may_be_stable": true, "transition_levels": [{"charges": "0/-1", "above_valence_band_eV": 1.69, "below_conduction_band_eV": 5.13, "kind": "hole localised at the defect"}], "formation_energy_with_fermi_level_at_valence_band_top_eV": {"0": 1.85, "-1": 3.54}, "formation_energy_with_fermi_level_in_mid_gap_eV": 0.13, "growth_for_these_energies": {"favours_the_defect": "most", "chemical_potentials_from_elements_at_0_K_eV": {"Li": -2.95, "Sr": -5.86}, "in_equilibrium_with": ["O₂ gas at 1000 K and 1 bar", "solid YBO₃ from the Materials Project", "solid LiAlO₂ from the Materials Project", "solid LiBO₂ from the Materials Project"]}, "unpaired_electrons": {"0": 1, "-1": 0}, "capture_of_a_carrier": {"charge_before": 0, "captures": "electron", "zero_phonon_line_eV": 5.13, "relaxation_energy_eV": 1.36, "mean_phonon_energy_meV": 81, "huang_rhys_factor": 16.7, "classical_barrier_to_nonradiative_capture_eV": 2.63, "emission_peak_if_radiative_eV": 3.78, "emission_width_at_300_K_eV": 0.82}}, "structure": {"cell": {"a": 12.164, "c": 9.089}, "sites": [["Sr", "18f", 0.042, 0.4725, 0.3045], ["Y", "3a", 0, 0, 0], ["Al", "3b", 0, 0, 0.5], ["B", "18f", 0.0573, 0.1901, 0.244], ["O", "18f", 0.0088, 0.2633, 0.195], ["O", "18f", 0.0312, 0.8701, 0.151], ["O", "18f", 0.0413, 0.1494, 0.3884]], "relaxed_in": "r²SCAN", "starting_structure": "a calculated one from the Materials Cloud three-dimensional crystals database, as copied in the data set Massive Atomic Diversity"}, "ground_state": {"method": "r²SCAN", "program": "our DFT code", "energy_above_hull_meV_per_atom": 0, "magnetic_order": "none"}, "notes_on_the_results": {"notes": ["Aligned by the mean electrostatic potential, HSE06's valence-band top lies 0.85 eV below r²SCAN's, and its conduction-band bottom 0.22 eV above r²SCAN's, whose gap is 5.75 eV with the supercell's settings. Unless it is said below, a deep level stays put while those edges move, so its depth changes by that edge's shift.", "At the level (0/−1) the hole is localised on a single O (one with 1 B and 3 Sr neighbours). Its energy is taken from the orbital that it empties, in the distorted cell with that orbital filled, since r²SCAN would spread it out, and moves with the valence-band top from r²SCAN to HSE06. It isn't known whether the defect can turn positive, since no starting structure put a second hole into the first one's distortion.", "At a charge of −1, it has 3 O at 1.97 to 2.04 Å and 1 B at 2.95 Å, where Sr had 9 O at 2.52 to 2.83 Å and 3 B at 2.89 to 3.02 Å (of which 2 B are now 3.27 to 3.72 Å away and 6 O are now 2.96 to 3.61 Å away), and lies 0.9 Å off the site. At a charge of 0 the defect has the localised hole. 67% of its orbital is on one O, with 22% on another O nearby. The first O's bond to B, of 1.36 Å, lengthens by 0.02 Å, and its 3 bonds to Sr, of 2.50 to 2.65 Å, lengthen by between 0.13 and 0.30 Å. The O moves 0.20 Å relative to those neighbours.", "At a charge of 0 the defect can capture an electron from the conduction-band bottom, which frees 5.13 eV. The atoms then move, by 3.1 amu^½ Å in mass-weighted distance, and give 1.36 eV to phonons, so the emission peaks at 3.78 eV. Of that relaxation, 0.39 eV is the correction for the cell's size, mostly for the ions' polarisation beyond it. The motion and its forces are only those within the cell. By the forces that set off that motion, the phonons' mean energy is 81 meV, and so the Huang–Rhys factor is 17. That makes the band 0.78 eV wide at half its height in the cold, and 0.82 eV at 300 K. The two states' parabolas cross 2.6 eV up, which is the classical barrier to capture without light. Any error in HSE06's gap passes into these energies. Stiff modes rule the phonons' mean energy, so the Huang–Rhys factor is a lower bound. The electron is taken from its band's edge, though by this method it first traps itself in this crystal, by 1.00 eV, which would lower the zero-phonon line by as much. In our tests in GaN, this method's emission peaks were 0.15 to 0.9 eV too low.", "By this method a hole also traps itself in the perfect crystal, by 0.98 eV, so no more than the rest of its depth binds it to the defect.", "O₂ is taken as no richer than at 1000 K and 1 bar, and all else is at 0 K. With the Fermi level less than 3.28 eV below the conduction-band bottom its energy is below zero, so it would form until it had pushed the Fermi level back.", "Only the nearest neighbours are listed, so longer bonds may be left out. HSE06 often makes so wide a gap too narrow, by a few tenths of an eV or, in the widest, by over 2 eV, so levels may lie further from one edge or both than is given, and one just inside the true gap may be missed. The edges' error also passes into the formation energies of charged states, and of those with a shallow or localised carrier."]}, "run_times": {"this_property": ["Our DFT code, r²SCAN single point (32 atoms, 3×3×3 k-mesh): 13 s on 4 vCPUs (AMD EPYC).", "Our DFT code, HSE06 single point with band energies (32 atoms, 3×3×3 k-mesh, bands at 1 k-point): 1.7 min on 16 vCPUs (Intel Xeon).", "Our DFT code, r²SCAN single point with band energies (32 atoms, 4×4×4 k-mesh, bands at 4 k-points): 12 s on 16 vCPUs (Intel Xeon).", "Our DFT code, r²SCAN DFPT Γ-point phonons, permittivity and Born charges with their ground state (32 atoms, 3×3×3 k-mesh, further k-points of its own for the field's response): 59 s on 16 vCPUs (AMD EPYC).", "pydefect, finite-size charge corrections, 19 runs: 2 to 5 s each on 4 vCPUs, summing to 59 s.", "Its runs, timed or not, include those on the perfect crystal, and any on an element, but not those behind its hull of competing phases."]}}